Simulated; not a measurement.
{"formula": "HfZr2Se6", "space_group": "P-31m", "property": "Bader charges", "method": {"name": "r²SCAN+rVV10, with Bader's analysis of the density", "program": "our DFT code", "known_error": "In our tests on over 100 crystals, our DFT code's and VASP's mean charges of an element differed by 0.01 e in the median, and by about 0.3 e at most, in perchlorates, where our DFT code's match a calculation with all the electrons."}, "notes": ["A Bader charge is not an oxidation state: in a salt it's usually smaller, and in an alloy it also counts how the atoms share the space.", "Our own script averages the atoms' charges, and gives any maximum of the density on a bond between two like atoms of a non-metal or metalloid to those atoms.", "The values leave out spin–orbit coupling.", "The remaining notes are on the crystal's structure and ground state.", "With spin–orbit coupling a gap in r²SCAN+rVV10 is usually too narrow, so it needn't be nearer the real one than the gap without."], "caution": "The crystal's structure or ground state is in some doubt; see the notes after the results.", "values": {"mean_charges_e": {"Hf": 2.08, "Zr": 2.03, "Se": -1.02}, "mean_basin_volumes_Å3": {"Hf": 13.1, "Zr": 13.2, "Se": 31.6}}, "structure": {"cell": {"a": 6.54, "c": 6.192}, "sites": [["Hf", "1a", 0, 0, 0], ["Zr", "2c", "1/3", "2/3", 0], ["Se", "6k", 0.3306, 0, 0.2528]], "relaxed_in": "r²SCAN+rVV10", "starting_structure": "a calculated one from the Alexandria database"}, "ground_state": {"method": "r²SCAN+rVV10", "program": "our DFT code", "energy_above_hull_meV_per_atom": 0, "magnetic_order": "none"}, "notes_on_the_results": {"notes": ["The remaining notes are on the crystal's structure and ground state.", "At its size, the gap in r²SCAN+rVV10 is typically 20 to 40% too narrow, by our tests, and can be under half the real one."]}, "run_times": {"this_property": ["Our DFT code, r²SCAN+rVV10 single point with Bader charges (9 atoms, 192 k-points): 29 s on 4 vCPUs (AMD EPYC)."]}}